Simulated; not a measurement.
{"formula": "TaIrZn", "space_group": "P-62m", "property": "Bader charges", "method": {"name": "r²SCAN, with Bader's analysis of the density", "program": "our DFT code", "known_error": "In our tests on over 100 crystals, our DFT code's and VASP's mean charges of an element differed by 0.01 e in the median, and by about 0.3 e at most, in perchlorates, where our DFT code's match a calculation with all the electrons."}, "notes": ["Sites are numbered by element in the order of the structure's list, and are given only where an element's atoms differ by 0.05 e or more.", "A Bader charge is not an oxidation state: in a salt it's usually smaller, and in an alloy it also counts how the atoms share the space.", "Our own script averages the atoms' charges, and gives any maximum of the density on a bond between two like atoms of a non-metal or metalloid to those atoms.", "Electrons between the atoms, as in an electride, count as an atom's unless the density has a maximum there.", "The values leave out spin–orbit coupling."], "caution": "The crystal's structure or ground state is in some doubt; see the notes after the results.", "structure": {"cell": {"a": 7.37, "c": 2.908}, "sites": [["Ta", "3f", 0.3678, 0, 0], ["Ir", "1a", 0, 0, 0], ["Ir", "2d", "1/3", "2/3", 0.5], ["Zn", "3g", 0.7067, 0, 0.5]], "relaxed_in": "r²SCAN", "starting_structure": "a calculated one from the Alexandria database"}, "values": {"mean_charges_e": {"Ta": 1.34, "Ir": -1.47, "Zn": 0.13}, "charges_of_unlike_sites_e": {"Ir1": -1.3, "Ir2": -1.55}, "mean_basin_volumes_Å3": {"Ta": 13.6, "Ir": 20.0, "Zn": 12.0}}, "ground_state": {"method": "r²SCAN", "program": "our DFT code", "energy_above_hull_meV_per_atom": 35, "magnetic_order": "none"}, "notes_on_the_results": {"notes": ["The remaining notes are on the crystal's structure and ground state.", "The crystal lies 35 meV per atom above another structure of this formula, one from Alexandria in space group Cmcm."]}, "run_times": {"this_property": ["Our DFT code, r²SCAN single point with Bader charges (9 atoms, 833 k-points): 64 s on 4 vCPUs (Intel Xeon)."]}}